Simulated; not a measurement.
{"formula": "Pd6BiSb", "space_group": "Pmma", "property": "relaxed structure and formation energy", "method": {"name": "r²SCAN", "program": "dft", "known_error": "On compounds other than oxides and halides in our tests, it missed measured formation enthalpies by 0.06 eV per atom and volumes by 1.6% on average. Its competing phases and elements may have used any of our builds. Put on one zero, their energies agreed within 0.13 meV per atom in nine of ten, but about one magnetic run in fifty ended in another state."}, "notes": ["A learned potential took the relaxation's first steps, and DFT finished it. No distortion of lower symmetry was looked for, except any that an order of spins or orbitals brings, so the crystal may be unstable against one.", "The values with spin–orbit coupling rest on a further run, with no atom moved. All the others leave it out. In our tests on four compounds of Pb, formation energies lay 0.12 eV per atom below measured enthalpies on average without the coupling, and 0.03 below with it.", "The hull is built from a list of measured and predicted phases of these elements, in the same method. Most of those were relaxed by a learned potential and then loosely by DFT, which in a few left the potential's cell as it was.", "In our tests the cohesive energies of 22 transition metals missed by 0.4 eV per atom on average, and a compound carries its elements' errors in proportion.", "Without spin–orbit coupling, which lowers free atoms of Tl, Pb, Bi and Po, the cohesive energy is too high.", "The states at the Fermi level are averaged over about 0.1 eV.", "A label such as Pd1 counts that element's sites, in the structure's order.", "The formation energy is relative to fcc Pd (ferromagnetic in r²SCAN, unlike the real metal; the moments lower that metal by about 10 meV per Pd atom), rhombohedral Bi and rhombohedral Sb.", "Our list of phases has no other structure of this formula, so none was compared."], "structure": {"cell": {"a": 9.357, "b": 5.795, "c": 4.94}, "sites": [["Pd", "2a", 0, 0, 0], ["Pd", "2f", 0.25, 0.5, 0.36], ["Pd", "4h", 0, 0.2435, 0.5], ["Pd", "4k", 0.25, 0.2441, 0.8483], ["Bi", "2b", 0, 0.5, 0], ["Sb", "2e", 0.25, 0, 0.3614]], "relaxed_in": "r²SCAN", "before_relaxation": {"source": "a calculated one, made by putting other elements into a structure from the Materials Project or the Crystallography Open Database and relaxing it with the learned potential PET-OMat", "space_group": "Pmma", "cell": {"a": 9.443, "b": 5.842, "c": 4.984}, "sites": [["Pd", "2a", 0, 0, 0], ["Pd", "2f", 0.25, 0.5, 0.362], ["Pd", "4h", 0, 0.2432, 0.5], ["Pd", "4k", 0.25, 0.2433, 0.8484], ["Bi", "2b", 0, 0.5, 0], ["Sb", "2e", 0.25, 0, 0.3616]]}}, "values": {"formation_energy_eV_per_atom": -0.306, "energy_above_hull_meV_per_atom": 27, "cohesive_energy_eV_per_atom": 3.98, "band_gap_eV": 0.0, "states_at_fermi_level_per_eV_per_atom": 0.51, "unenhanced_sommerfeld_coefficient_mJ_per_K2_per_mol_of_atoms": 1.21, "density_g_per_cm3": 12.02, "volume_Å3_per_atom": 16.74, "magnetic_order": "none", "formation_energy_with_spin_orbit_eV_per_atom": -0.273, "band_gap_with_spin_orbit_eV": 0.0, "states_at_fermi_level_with_spin_orbit_per_eV_per_atom": 0.53, "dimensions_of_bonding": 3, "is_polar": false, "nearest_neighbours_Å": {"Pd–Sb": 2.79, "Pd–Pd": 2.82, "Pd–Bi": 2.87}, "neighbours": {"Pd1": "8 Pd (4 at 2.83 and 4 at 2.84 Å), 2 Bi at 2.90 Å and 2 Sb at 2.94 Å [cuboctahedron]", "Pd2": "8 Pd (2 at 2.83, 4 at 2.86 and 2 at 2.93 Å), 2 Sb at 2.90 Å and 2 Bi at 2.94 Å [anticuboctahedron]", "Pd3": "2 Sb at 2.82 Å, 8 Pd at 2.82 to 2.97 Å and 2 Bi at 2.88 Å [cuboctahedron]", "Pd4": "2 Sb at 2.79 and 2.90 Å, 8 Pd at 2.83 to 2.97 Å and 2 Bi at 2.87 Å [anticuboctahedron]", "Bi": "12 Pd at 2.87 to 2.94 Å [cuboctahedron]", "Sb": "12 Pd at 2.79 to 2.94 Å [anticuboctahedron]"}, "lowest_mixture_of_other_formulas": [{"formula": "Pd20Sb7", "space_group": "R-3", "share_of_atoms": 0.482, "formation_energy_eV_per_atom": -0.439, "structure_is_from": "the Materials Project"}, {"formula": "Pd3Bi", "space_group": "Pmma", "share_of_atoms": 0.464, "formation_energy_eV_per_atom": -0.239, "structure_is_from": "the Materials Project"}, {"formula": "Pd5Bi", "space_group": "C2/m", "share_of_atoms": 0.054, "formation_energy_eV_per_atom": -0.195, "structure_is_from": "Alexandria"}], "energy_above_that_mixture_meV_per_atom": 27}, "notes_on_the_results": {"notes": ["No lower state came from starting with parallel spins."]}, "run_times": {"relaxation_and_ground_state": ["The learned potential PET-MAD, first guess at the structure, which DFT may not use (16 atoms): 15 s on 4 vCPUs (AMD EPYC).", "r²SCAN single point, 3 runs (16 atoms): from 18 s (120 k-points, light settings) to 34 s (120 k-points, spin-polarised, light settings) on 4 vCPUs (Intel Xeon), summing to 83 s.", "r²SCAN single point, 2 runs (16 atoms): 9 s (120 k-points, spin-polarised, light settings) and 14 s (336 k-points) on 16 vCPUs (AMD EPYC).", "r²SCAN relaxation (16 atoms, 144 k-points, 5 steps): 65 s on 4 vCPUs (Intel Xeon Platinum 8488C).", "r²SCAN single point with band energies (16 atoms, 180 k-points, bands at 165 k-points): 4 s on one H100 GPU.", "r²SCAN single point with density of states (16 atoms, 90 k-points, 720-point k-mesh for the density of states): 32 s on 4 vCPUs (Intel Xeon).", "r²SCAN+SOC single point with density of states (16 atoms, 90 k-points, 720-point k-mesh for the density of states): 85 s on 16 vCPUs (AMD EPYC).", "Together these used 42 vCPU-minutes and 4 s of an H100."]}}